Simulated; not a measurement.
{"material": "amorphous Mg₀.₈Ba₀.₂O₁ on Ge", "family": "amorphous insulators on silicon, germanium and other cubic channels", "design": {"channel": "Ge", "host": "Mg", "guest": "Ba", "share": 0.2, "nitrogen": 0}, "what": "one cell of amorphous Mg₀.₈Ba₀.₂O₁", "formula": "Ba12Mg48O60", "method": "Quenched from the melt with the learned potential PET-MAD, which also gave the vibrations, and relaxed with its cell in r²SCAN (our DFT code). The gap with vibrations is from one snapshot, so its difference from the gap at rest is noisy. A gap is at Γ. It passes over one filled level for every 20 anions, and up to as many empty ones that are spread over fewer than ten atoms. The optical permittivity is from r²SCAN in VASP.", "check_against_measurements": {"summary": "This method failed its check, against internal photoemission from one group on 12 channels and photoemission from seven groups on silicon. Between channels, a change in the insulator's conduction edge over the channel's valence edge was 0.68 eV off (root mean square), where 0.5 was allowed and predicting no change gives 0.70. A change of insulator was 0.69 eV off for electrons, against 0.64, and 0.87 for holes, against 0.92. Without silica, both were about twice as far off as predicting no change. Against internal photoemission, the conduction edges of insulators other than silica lay 0.5 eV too low on silicon, on average, and 0.5 eV too high on germanium. Barriers for holes were 0.7 eV too high on average, and Al₂O₃'s and HfO₂'s on silicon 0.9 to 2.3 eV too high. Nine of the alloy channels weren't compared, SiGe among them. The channel's gap, which the barrier for electrons subtracts, is unchecked, as are the density, the permittivity and the bonds.", "properties": {}}, "caveats": ["By our own rule, a cell is partly crystallised if its cations' strongest Bragg peak is over half a perfect crystal's. Glassy ones have 0.15 to 0.4 of it, and some lie between.", "The hybrid's gaps of these glasses can miss those of real films by about 2 eV either way. Silica's is 9.9 eV against a measured 8.9 (Afanas'ev and Stesmans, 2000)."], "quench_ps": 14.1, "partly_crystallised": false, "density_g_cm3": 3.611, "optical_permittivity_zz": 3.062, "gap_ev": {"r2scan": 3.253, "hse06": 4.184, "dielectric_dependent_pbe0": 5.597, "dielectric_dependent_pbe0_with_vibrations": 5.456}, "cations": {"Ba": {"anions_around": 5.833, "median_bond_angstrom": 2.731}, "Mg": {"anions_around": 4.104, "median_bond_angstrom": 1.987}}, "largest_force_left_ev_angstrom": 0.032, "structure_from_learned_potential": {"lattice_angstrom": [[11.991, 0.0, 0.0], [0.0, 11.991, 0.0], [0.0, 0.0, 11.991]], "sites_fractional": [["O", 0.9094, 0.1648, 0.745], ["Mg", 0.3187, 0.0943, 0.6442], ["O", 0.7544, 0.6362, 0.2945], ["O", 0.7672, 0.5075, 0.697], ["Ba", 0.7337, 0.1065, 0.1191], ["O", 0.4734, 0.8678, 0.8481], ["Mg", 0.1228, 0.0265, 0.5114], ["O", 0.0383, 0.5771, 0.779], ["Ba", 0.514, 0.1083, 0.8814], ["O", 0.1718, 0.3518, 0.7353], ["O", 0.5392, 0.5509, 0.3779], ["O", 0.0183, 0.9762, 0.914], ["Mg", 0.8849, 0.822, 0.5652], ["O", 0.3806, 0.7479, 0.5158], ["Mg", 0.9538, 0.9267, 0.3812], ["O", 0.7642, 0.896, 0.1543], ["Mg", 0.7698, 0.2662, 0.796], ["Ba", 0.5959, 0.457, 0.5553], ["Ba", 0.9779, 0.9401, 0.1169], ["Ba", 0.679, 0.9897, 0.6828], ["Mg", 0.4848, 0.3819, 0.8419], ["Mg", 0.2803, 0.6223, 0.4626], ["Mg", 0.2313, 0.8033, 0.0733], ["Mg", 0.0221, 0.3232, 0.4819], ["Mg", 0.8904, 0.5274, 0.8124], ["Mg", 0.5151, 0.6955, 0.4478], ["Mg", 0.7394, 0.2317, 0.5271], ["O", 0.2597, 0.8596, 0.2279], ["Ba", 0.4176, 0.6752, 0.7283], ["O", 0.277, 0.0812, 0.8024], ["O", 0.6342, 0.6906, 0.5602], ["Mg", 0.7706, 0.601, 0.0561], ["O", 0.5917, 0.261, 0.4618], ["O", 0.7321, 0.0419, 0.8904], ["Mg", 0.5005, 0.6094, 0.0264], ["O", 0.9958, 0.7934, 0.285], ["Mg", 0.0252, 0.2725, 0.795], ["Mg", 0.2678, 0.5966, 0.1471], ["O", 0.9925, 0.9378, 0.5531], ["O", 0.3564, 0.1091, 0.2911], ["Mg", 0.0263, 0.142, 0.3391], ["O", 0.2612, 0.9716, 0.5575], ["Mg", 0.8668, 0.3457, 0.0167], ["Mg", 0.5181, 0.223, 0.6086], ["O", 0.5044, 0.4943, 0.1436], ["O", 0.0353, 0.1634, 0.508], ["O", 0.8059, 0.8543, 0.4163], ["O", 0.1418, 0.6734, 0.0785], ["O", 0.999, 0.3645, 0.1149], ["O", 0.0265, 0.5433, 0.2971], ["O", 0.1231, 0.2239, 0.9227], ["Mg", 0.6009, 0.3731, 0.0745], ["Mg", 0.4202, 0.489, 0.2875], ["O", 0.7779, 0.612, 0.8928], ["Mg", 0.3854, 0.7576, 0.2453], ["O", 0.9029, 0.3724, 0.8586], ["O", 0.2698, 0.9192, 0.9733], ["Mg", 0.3059, 0.3674, 0.6238], ["O", 0.6405, 0.3384, 0.9026], ["Mg", 0.2557, 0.2438, 0.833], ["Mg", 0.2408, 0.814, 0.5781], ["Mg", 0.0199, 0.6599, 0.1827], ["Mg", 0.7554, 0.6706, 0.6703], ["O", 0.4556, 0.3578, 0.6854], ["Mg", 0.9245, 0.0893, 0.5987], ["Mg", 0.7477, 0.7029, 0.4386], ["Ba", 0.1169, 0.4746, 0.9555], ["O", 0.6702, 0.2296, 0.6768], ["O", 0.1425, 0.0963, 0.119], ["O", 0.3787, 0.3432, 0.325], ["O", 0.752, 0.4372, 0.0904], ["O", 0.7818, 0.0767, 0.5217], ["O", 0.8182, 0.8128, 0.7125], ["O", 0.1146, 0.2844, 0.3377], ["Mg", 0.894, 0.0777, 0.8835], ["O", 0.3177, 0.6185, 0.3005], ["Mg", 0.4288, 0.8647, 0.0032], ["Mg", 0.602, 0.6216, 0.2383], ["Mg", 0.6107, 0.8788, 0.203], ["Mg", 0.7523, 0.0098, 0.3771], ["O", 0.5514, 0.2322, 0.1642], ["O", 0.0352, 0.4753, 0.5395], ["O", 0.4802, 0.0693, 0.6466], ["Ba", 0.3224, 0.2696, 0.1182], ["Mg", 0.6747, 0.4961, 0.8514], ["O", 0.2278, 0.4466, 0.1347], ["Ba", 0.8367, 0.441, 0.2854], ["O", 0.2413, 0.7957, 0.7372], ["Ba", 0.4491, 0.9681, 0.4532], ["O", 0.5327, 0.7765, 0.3049], ["O", 0.1114, 0.9927, 0.3502], ["O", 0.8471, 0.3507, 0.4874], ["Ba", 0.7168, 0.8249, 0.9394], ["Mg", 0.8772, 0.4861, 0.5746], ["O", 0.5185, 0.9651, 0.0901], ["Mg", 0.3153, 0.9176, 0.8138], ["O", 0.876, 0.6524, 0.5315], ["O", 0.3857, 0.2843, 0.9191], ["Mg", 0.2289, 0.0212, 0.2354], ["O", 0.518, 0.5423, 0.8756], ["Mg", 0.0437, 0.2143, 0.0631], ["Mg", 0.1474, 0.8219, 0.3398], ["Mg", 0.4919, 0.0767, 0.2023], ["Mg", 0.5156, 0.2626, 0.3252], ["Mg", 0.1035, 0.4128, 0.2344], ["Mg", 0.2749, 0.241, 0.3903], ["O", 0.8918, 0.696, 0.0966], ["Mg", 0.1305, 0.5024, 0.6666], ["O", 0.6293, 0.6902, 0.0863], ["Mg", 0.1656, 0.0515, 0.942], ["Ba", 0.0382, 0.7923, 0.8028], ["O", 0.6069, 0.0208, 0.3036], ["O", 0.2781, 0.5258, 0.5939], ["O", 0.8917, 0.0594, 0.2955], ["Mg", 0.8299, 0.7672, 0.2319], ["O", 0.3786, 0.7165, 0.0783], ["O", 0.8929, 0.1807, 0.0144], ["O", 0.1486, 0.7243, 0.4714], ["O", 0.3114, 0.2236, 0.5465], ["Mg", 0.0248, 0.6163, 0.4455]]}, "structure_after_r2scan": {"lattice_angstrom": [[12.226, 0.079, 0.179], [0.079, 11.838, -0.059], [0.179, -0.059, 11.995]], "sites_fractional": [["O", 0.9088, 0.1761, 0.7486], ["Mg", 0.3152, 0.0942, 0.641], ["O", 0.7465, 0.639, 0.2959], ["O", 0.7699, 0.5096, 0.702], ["Ba", 0.7342, 0.1035, 0.1189], ["O", 0.4791, 0.871, 0.8449], ["Mg", 0.1162, 0.0236, 0.5117], ["O", 0.036, 0.5953, 0.7784], ["Ba", 0.507, 0.1082, 0.8819], ["O", 0.173, 0.3579, 0.7391], ["O", 0.5364, 0.5441, 0.3781], ["O", 0.0208, 0.9764, 0.9109], ["Mg", 0.8765, 0.8256, 0.566], ["O", 0.3807, 0.7463, 0.5117], ["Mg", 0.9512, 0.9274, 0.3819], ["O", 0.7727, 0.8863, 0.143], ["Mg", 0.7452, 0.2311, 0.8044], ["Ba", 0.6047, 0.4561, 0.5535], ["Ba", 0.9818, 0.941, 0.116], ["Ba", 0.6651, 0.9871, 0.6758], ["Mg", 0.4863, 0.3836, 0.8388], ["Mg", 0.2794, 0.623, 0.4596], ["Mg", 0.2368, 0.8053, 0.0737], ["Mg", 0.0226, 0.3232, 0.4836], ["Mg", 0.8918, 0.5398, 0.8169], ["Mg", 0.5159, 0.693, 0.4452], ["Mg", 0.7351, 0.2306, 0.5276], ["O", 0.2607, 0.8586, 0.2295], ["Ba", 0.4153, 0.6655, 0.7216], ["O", 0.2765, 0.0819, 0.8007], ["O", 0.6316, 0.6906, 0.5585], ["Mg", 0.7672, 0.5957, 0.0585], ["O", 0.5925, 0.2591, 0.4571], ["O", 0.7324, 0.0688, 0.8777], ["Mg", 0.5057, 0.6105, 0.0255], ["O", 0.9955, 0.7939, 0.2834], ["Mg", 0.0247, 0.2815, 0.8019], ["Mg", 0.2717, 0.5922, 0.1446], ["O", 0.9886, 0.9359, 0.5605], ["O", 0.3573, 0.1022, 0.2886], ["Mg", 0.0268, 0.1417, 0.3385], ["O", 0.2561, 0.975, 0.5511], ["Mg", 0.8722, 0.347, 0.0233], ["Mg", 0.5084, 0.2243, 0.6027], ["O", 0.505, 0.494, 0.1415], ["O", 0.0304, 0.1627, 0.5091], ["O", 0.8055, 0.8563, 0.4189], ["O", 0.1478, 0.6766, 0.0859], ["O", 0.9962, 0.3624, 0.1289], ["O", 0.0352, 0.5413, 0.3086], ["O", 0.1219, 0.2229, 0.9237], ["Mg", 0.6017, 0.369, 0.0736], ["Mg", 0.4212, 0.4876, 0.2869], ["O", 0.7708, 0.6158, 0.8978], ["Mg", 0.3852, 0.7558, 0.2432], ["O", 0.9258, 0.3939, 0.878], ["O", 0.2777, 0.924, 0.9751], ["Mg", 0.3071, 0.374, 0.626], ["O", 0.637, 0.3352, 0.9018], ["Mg", 0.2527, 0.2478, 0.8341], ["Mg", 0.2458, 0.8157, 0.5761], ["Mg", 0.0287, 0.6543, 0.1919], ["Mg", 0.7493, 0.6713, 0.669], ["O", 0.4564, 0.3711, 0.6806], ["Mg", 0.9192, 0.0941, 0.6023], ["Mg", 0.7477, 0.7051, 0.4394], ["Ba", 0.1047, 0.4904, 0.9613], ["O", 0.6572, 0.2241, 0.6752], ["O", 0.1417, 0.0957, 0.1221], ["O", 0.3788, 0.3403, 0.3204], ["O", 0.7482, 0.4304, 0.0946], ["O", 0.7823, 0.0751, 0.5245], ["O", 0.8064, 0.8155, 0.7129], ["O", 0.1209, 0.2809, 0.3424], ["Mg", 0.8997, 0.0831, 0.8833], ["O", 0.3179, 0.6162, 0.2974], ["Mg", 0.4326, 0.8634, 0.001], ["Mg", 0.6004, 0.6179, 0.2388], ["Mg", 0.6176, 0.8647, 0.1946], ["Mg", 0.7516, 0.0113, 0.3777], ["O", 0.5514, 0.2271, 0.1607], ["O", 0.032, 0.4733, 0.5493], ["O", 0.4737, 0.0663, 0.6407], ["Ba", 0.3244, 0.2672, 0.1163], ["Mg", 0.6779, 0.4931, 0.8504], ["O", 0.2241, 0.4427, 0.1305], ["Ba", 0.8446, 0.4469, 0.2835], ["O", 0.2493, 0.7989, 0.7356], ["Ba", 0.4473, 0.9656, 0.4463], ["O", 0.5285, 0.7746, 0.3022], ["O", 0.1071, 0.9909, 0.351], ["O", 0.8435, 0.3515, 0.4874], ["Ba", 0.7106, 0.8274, 0.9316], ["Mg", 0.8758, 0.4847, 0.578], ["O", 0.5278, 0.9584, 0.0851], ["Mg", 0.3225, 0.9182, 0.8137], ["O", 0.8725, 0.653, 0.5317], ["O", 0.3845, 0.2845, 0.9123], ["Mg", 0.2279, 0.0211, 0.2373], ["O", 0.5223, 0.5446, 0.8734], ["Mg", 0.0449, 0.2154, 0.0667], ["Mg", 0.1447, 0.8206, 0.3388], ["Mg", 0.4961, 0.0698, 0.2015], ["Mg", 0.5179, 0.2659, 0.3219], ["Mg", 0.107, 0.4089, 0.2388], ["Mg", 0.279, 0.2392, 0.3919], ["O", 0.8988, 0.6577, 0.1108], ["Mg", 0.1273, 0.5071, 0.6707], ["O", 0.6291, 0.6938, 0.0897], ["Mg", 0.1666, 0.0527, 0.94], ["Ba", 0.0411, 0.8098, 0.7748], ["O", 0.6119, 0.0141, 0.2993], ["O", 0.2721, 0.5317, 0.5941], ["O", 0.8915, 0.0612, 0.2955], ["Mg", 0.8352, 0.7587, 0.2281], ["O", 0.381, 0.7158, 0.0751], ["O", 0.8972, 0.179, 0.0195], ["O", 0.1484, 0.7268, 0.4736], ["O", 0.3204, 0.2283, 0.5473], ["Mg", 0.0273, 0.6148, 0.4555]]}, "run_times": ["r²SCAN and HSE06 on the channel's crystal in our DFT code (8 atoms): 44 s on 16 vCPUs (Intel Xeon).", "melt, quench and vibrations of the glass with PET-MAD, 6 runs (120 atoms): 1,067 to 2,972 s each on 4 vCPUs (AMD EPYC, Intel Xeon).", "r²SCAN relaxation of the glass in our DFT code, 6 runs (120 atoms): 136 to 436 s each on 16 vCPUs (AMD EPYC, Intel Xeon).", "levels of the glass in our DFT code, once with HSE06 and twice with dielectric-dependent PBE0, 6 runs (120 atoms): 425 to 1,077 s each on 16 vCPUs (AMD EPYC, Intel Xeon).", "melt and quench of the insulator on the channel with PET-MAD, 10 runs (254 atoms): 1,263 to 3,020 s each on 16 vCPUs (AMD EPYC).", "r²SCAN relaxation of the stack in our DFT code, 10 runs (254 atoms): 284 to 1,009 s each on 16 vCPUs (AMD EPYC, Intel Xeon)."]}